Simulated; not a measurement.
{"formula": "MgS", "space_group": "Fm-3m", "property": "the elastic constants, and the bulk, shear and Young's moduli", "method": {"name": "small strains, starting from the crystal as relaxed in PBEsol", "program": "our DFT code", "run_in": "PBEsol", "as_run": ["Our DFT code strained the relaxed crystal, in PBEsol."], "in_general": "The cell is strained slightly along each independent direction, its atoms are relaxed, and the elastic constants are read from the stresses, in the ground state's own method and magnetic order. The moduli are Hill's means for a dense polycrystal at 0 K. They say how a perfect crystal gives at first, and nothing of when it yields or breaks. Our DFT code, VASP or ABINIT gives the forces and stresses, and our own scripts fit the constants to them. Outside our DFT code they also relax the atoms, and they correct VASP's stress for its cutoff."}, "notes": ["Our DFT code strained the relaxed crystal, in PBEsol."], "structure": {"cell": {"a": 5.183}, "sites": [["Mg", "4a", 0, 0, 0], ["S", "4b", 0.5, 0.5, 0.5]], "relaxed_in": "PBEsol", "starting_structure": "a measured one from the Crystallography Open Database"}, "values": {"bulk_modulus_in_GPa": 78, "shear_modulus_in_GPa": 55, "Young's_modulus_in_GPa": 133}, "notes_on_the_results": {"notes": ["Elastic constants in GPa (atoms relaxed under strains of about 1%): C₁₁ = 153, C₁₂ = 40.9, C₄₄ = 54.2.", "A polycrystal, by Hill's mean: bulk modulus 78.1 GPa, shear modulus 54.8 GPa, Young's modulus 133 GPa, Poisson's ratio 0.22."]}, "run_times": {"this_calculation": ["Our DFT code, PBEsol relaxation in a fixed cell for the elastic constants, 2 runs (2 atoms, 8×8×8 k-mesh, 1 step): 1 s each on 4 vCPUs (AMD EPYC)."]}}